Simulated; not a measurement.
{"formula": "Pb5ZnGa6S15", "space_group": "Ama2", "property": "spin–orbit splittings at the band edges", "method": {"name": "r²SCAN with spin–orbit coupling", "program": "dft", "known_error": "In our tests on 11 semiconductors with no atom heavier than tellurium, r²SCAN's split-off energies were typically 5% under the measured ones (in Carrier and Wei, arXiv:cond-mat/0403409), while its gaps are usually too narrow, and its spin splittings have had only one test against measurement (Sakano et al., arXiv:1205.3005)."}, "notes": ["The bands, and so the gap, were made self-consistent with spin–orbit coupling, with no atom moved.", "The ground state's gap with the coupling is from another run, whose band edges were sought in another way.", "Coordinates of k are in the reciprocal axes of the conventional cell.", "The remaining notes are on the crystal's structure and ground state.", "The gap in r²SCAN is typically 20 to 30% too narrow, by our tests.", "With spin–orbit coupling a gap in r²SCAN is usually too narrow, so it needn't be nearer the real one than the gap without."], "caution": "The crystal's structure or ground state is in some doubt; see the notes after the results.", "values": {"r²SCAN_gap_without_the_coupling_eV": 2.69, "r²SCAN_gap_with_the_coupling_eV": 2.21, "valence_top_at": "near k = (0, 0.71, 0.46)", "conduction_bottom_at": "near k = (0.5, 1, 0.25)", "valence_spin_splitting_meV": 1, "valence_spin_splitting_coefficient_α_eV_Å": "under 0.05", "conduction_spin_splitting_meV": 160}, "measured": ["Measured: band gap 2.32 eV (orthorhombic)."], "structure": {"cell": {"a": 22.321, "b": 18.152, "c": 6.303}, "sites": [["Pb", "4b", 0.25, 0.1539, 0], ["Pb", "8c", 0.1073, 0.1464, 0.448], ["Pb", "8c", 0.1116, 0.3648, 0.8377], ["Zn", "4a", 0, 0, 0.8696], ["Ga", "4b", 0.25, 0.3101, 0.4518], ["Ga", "4b", 0.25, 0.4714, 0.7926], ["Ga", "8c", 0.028, 0.1959, 0.9314], ["Ga", "8c", 0.1631, 0.4711, 0.3164], ["S", "4b", 0.25, 0.0126, 0.6418], ["S", "4b", 0.25, 0.1867, 0.4232], ["S", "4b", 0.25, 0.347, 0.8062], ["S", "8c", 0.0007, 0.4025, 0.6118], ["S", "8c", 0.0096, 0.3074, 0.0896], ["S", "8c", 0.0824, 0.0083, 0.6314], ["S", "8c", 0.1272, 0.2073, 0.8523], ["S", "8c", 0.1584, 0.3478, 0.3328], ["S", "8c", 0.1691, 0.026, 0.1407]], "relaxed_in": "r²SCAN", "starting_structure": "a measured one from the Crystallography Open Database"}, "ground_state": {"method": "r²SCAN", "program": "dft", "energy_above_hull_meV_per_atom": 11, "magnetic_order": "none"}, "notes_on_the_results": {"notes": ["Without the coupling, neither edge is a threefold level that lies clear of the other bands, so no split-off energy is given.", "Spins at the valence edge: the band's two branches lie 1.1 meV apart. The edge lies 0.083 Å⁻¹ from the zone-boundary point k = (0, 0.5, 0.5), where time reversal makes them meet, and under 1 meV higher than the band there. Near that point they have no splitting that is linear in k, or one with a coefficient under 0.05 eV Å. The fit gives about 0.021, which is too small to be resolved here.", "Spins at the conduction edge: the band's two branches lie 158 meV apart. The edge is a valley away from the k-points at which time reversal makes them meet, so it has no linear coefficient. Of such points the band comes nearest to the edge at the zone-boundary point k = (0.5, 0.5, 0.5), 32 meV higher, near which its branches part by 2αk, with α of 0.57 eV Å along [1 0 0], 0.51 roughly along [0 0 1], and next to nothing at right angles to both.", "The remaining notes are on the crystal's structure and ground state.", "The ground state's band edges weren't searched for again with spin–orbit coupling, so its gap with that may be too wide."]}, "run_times": {"this_property": ["r²SCAN+SOC single point with band energies (54 atoms, 12 k-points, with a search for the band edges over many further k-points): 24 min on 16 vCPUs (Intel Xeon)."]}}